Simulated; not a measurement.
{"property": "core-level binding energies and their shifts (XPS)", "surface": "Mo(110), with half a layer of O in threefold hollows (2×1)", "species": "MeSH (methanethiol), after a reaction on the surface. It is split into CH3S (bonded to the surface's Mo) and H (bonded to the surface's Mo). Within the adsorbate 1 S–H bond opened.", "structure_from": "r²SCAN+rVV10 in our DFT code relaxed it, after a search with a learned potential. That search was for the whole adsorbate and met this product on the way, so other products may lie lower, and the barrier to it wasn't calculated. In that functional it lies at -2.30 eV from the clean slab and the free adsorbate.", "series": ["Core levels of the products of the adsorption of H2S and the thiols, RSH, on Mo(110), with half a layer of O in threefold hollows (2×1), changing the group R", "Core levels of the products of the adsorption of MeSH on metals with adsorbed O, changing the metal, with its usual cover of O", "Core levels of the products of the adsorption of MeSH on the metals, nitrides and oxides that meet in selective deposition, changing the surface"], "slab": "The slab was cut from the bulk crystal, with 4 atomic layers. The lowest 2 are held at the bulk's places. Here its cell has 64 Mo, 8 O, C, S and 4 H in all, on 1.12 nm², which makes 0.89 of the added species per nm². The pattern of O is borrowed from W(110).", "definition": "A binding energy is the energy that takes one electron out of that atom's core shell, with the other electrons relaxed and the nuclei held, as in the main line of an X-ray photoelectron spectrum (XPS). It counts from the Fermi level. For a shift from a gas, the clean face's work function is added. A shift is this line less the other, so that a positive one is a higher binding energy. Its initial-state part is the change in the depth of the shell's Kohn–Sham level without a hole, and its final-state part is the rest, which is negative where the hole is better screened. Satellites, multiplets and vibrations are left out.", "method": "Plane-wave PAW DFT in VASP 6.6.1, in r²SCAN, RPBE and PBEsol, all on that one structure, with a cutoff of 450 eV, real-space projectors, Gaussian smearing of 0.15 eV, a Γ-centred 3×3 mesh, and the Coulomb kernel cut off across the vacuum. The PAW files are Mo_sv, O, C, S_GW and H. Each energy is the difference of two self-consistent total energies, with and without the hole (ΔSCF). The hole is spherical and has no spin, and the rest of the core is frozen. The runs have no spin. The electron goes to the Fermi level. Our own classical correction, for a charge and its mirror image with the calculated dipole, takes out the repulsion of the hole's periodic images. Charges are Bader's, from critic2, and count the hole's own. They're only a rough guide to a shift, since a hole makes its atom's basin swell, and the border between two atoms of one element moves easily. So a species' gain of Bader electrons overstates what the hole draws from the slab, most of all where its atom is bonded to the surface. A bond here is a distance within about 0.4 Å of the sum of two covalent radii.", "scale": "The calculation gives only differences, so each functional is made to match one measured line of each element, which no shift depends on: S 2p3/2 at 170.2 eV in H2S gas (as given by Jolly, 1980); C 1s at 290.84 eV in CH4 gas (as given by Wang and Chong, 2025); Mo 3d5/2 at 227.9 eV from the Fermi level in molybdenum (as given by the X-Ray Data Booklet).", "known_errors": "Our lab check was on faces of metals, clean and with atoms or small molecules. r²SCAN missed 19 measured shifts of the substrate's own top atoms by 0.07 eV on average, or 20% of their mean size (RPBE by 0.06 eV and PBEsol by 0.06 eV), and by 0.1 at most, and had the right sign in 15 of the 15 of 0.2 eV or more. It missed 34 binding energies by 0.20 eV on average, or 0.05% (RPBE by 0.26 eV and PBEsol by 0.27 eV), and by 0.7 at most. In a change of those from one species or surface to another it missed by 0.29 eV, or 23% of the changes' mean size. That met our own marks. It had no case like this one, with such a species on this sort of substrate, so these values' errors may be larger. On the molecules by which we chose the PAW files, r²SCAN's shifts differed on average from those of all-electron PySCF, whose whole core relaxes, by 0.29 eV for S (6%; 6 molecules; 0.05 eV in the final-state part alone), 0.05 eV for C (1%; 10 molecules; 0.03 eV in the final-state part alone) and 0.17 eV for Mo (3%; 4 molecules; 0.04 eV in the final-state part alone). In tests on Al, Cu or Ru, a line moved by 0.02 eV on average and 0.07 at most with the holes twice as far apart, at the same coverage (6 holes, in PBEsol); by 0.01 eV on average and 0.02 at most with a finer k-mesh (6 holes, in PBEsol); by 0.04 eV on average and 0.14 at most with a cutoff of 600 eV and exact projectors (6 holes, in r²SCAN). At the top of a tall species the holes' distance moved one by 0.11 eV. No thicker slab of a metal was tested. No shift of a surface species from a free molecule was checked against measurements, and such a one also has the error of the face's vacuum level. The lines are for this coverage, and include the field of the species in the other cells. In three PBEsol tests outside metals, a quarter of the coverage moved a line by 0.14 to 0.37 eV, or 14 to 27% of the species' change to the vacuum level. A line also depends on its structure: bonds 0.02 Å shorter moved one molecule's Hf 4f by 0.22 eV.", "not_calculated": "The lines of 1 further sort of atom in or beside the species.", "substrate": {"about": "Its own lines are of a hole in a supercell of 64 atoms of the bulk crystal, at the slab's calculated lattice. The scales' crystals have lattices of their own, so even a pure metal's line can differ a little from the one that sets its scale.", "binding_energy_eV": {"Mo 3d5/2": {"r²SCAN": 227.9, "RPBE": 227.9, "PBEsol": 227.9}}, "clean_face's_work_function_eV": {"r²SCAN": 5.09, "RPBE": 4.9, "PBEsol": 5.16}, "work_function_with_the_species_in_r²SCAN_eV": 4.53}, "lines": [{"line": "S 2p3/2", "atom": "S1", "which_is": "S in CH3S, bonded to C, and to 3 Mo of the surface", "atoms_like_it_with_itself": 1, "bond_lengths_ang": {"C": [1.83], "surface Mo": [2.4, 2.46, 2.51]}, "height_over_the_clean_face's_outermost_heavy_atom_ang": 0.7, "binding_energy_eV": {"r²SCAN": 162.29, "RPBE": 162.37, "PBEsol": 162.45}, "shifts": [{"from": "free MeSH's S bonded to H and C", "eV": {"r²SCAN": -2.07, "RPBE": -2.18, "PBEsol": -1.9}, "initial-state_part_in_r²SCAN_eV": 1.73, "final-state_part_in_r²SCAN_eV": -3.8}], "in_r²SCAN": {"bader_charge_without_and_with_the_hole_e": [-0.47, -0.39], "species'_gain_of_bader_electrons_with_the_hole": 0.77, "correction_for_the_hole's_images_already_included_eV": -0.01}}, {"line": "C 1s", "atom": "C2", "which_is": "C in CH3S, bonded to 3 H and S", "atoms_like_it_with_itself": 1, "bond_lengths_ang": {"H": [1.09, 1.09, 1.09], "S": [1.83]}, "height_over_the_clean_face's_outermost_heavy_atom_ang": 2.3, "binding_energy_eV": {"r²SCAN": 284.55, "RPBE": 284.56, "PBEsol": 284.54}, "shifts": [{"from": "free MeSH's C bonded to 3 H and S", "eV": {"r²SCAN": -1.96, "RPBE": -2.07, "PBEsol": -1.91}, "initial-state_part_in_r²SCAN_eV": 1.06, "final-state_part_in_r²SCAN_eV": -3.02}], "in_r²SCAN": {"bader_charge_without_and_with_the_hole_e": [-0.14, -1.12], "species'_gain_of_bader_electrons_with_the_hole": 0.66, "correction_for_the_hole's_images_already_included_eV": -0.06}}, {"line": "Mo 3d5/2", "atom": "Mo3", "which_is": "surface Mo bonded to H, O and 10 Mo, and to S of the species", "atoms_like_it_with_itself": 1, "bond_lengths_ang": {"H": [1.85], "O": [2.1], "Mo": "2.66 to 3.25", "species S": [2.51]}, "height_over_the_clean_face's_outermost_heavy_atom_ang": -1.1, "binding_energy_eV": {"r²SCAN": 228.18, "RPBE": 228.14, "PBEsol": 228.13}, "shifts": [{"from": "the substrate's own line", "eV": {"r²SCAN": 0.28, "RPBE": 0.24, "PBEsol": 0.23}, "initial-state_part_in_r²SCAN_eV": 0.39, "final-state_part_in_r²SCAN_eV": -0.11}], "in_r²SCAN": {"bader_charge_without_and_with_the_hole_e": [0.65, 0.18], "correction_for_the_hole's_images_already_included_eV": 0.0}}, {"line": "Mo 3d5/2", "atom": "Mo4", "which_is": "surface Mo bonded to H, O and 10 Mo", "atoms_like_it_with_itself": 1, "bond_lengths_ang": {"H": [1.99], "O": [2.04], "Mo": "2.60 to 3.20"}, "height_over_the_clean_face's_outermost_heavy_atom_ang": -1.2, "binding_energy_eV": {"r²SCAN": 228.08, "RPBE": 228.03, "PBEsol": 228.01}, "shifts": [{"from": "the substrate's own line", "eV": {"r²SCAN": 0.18, "RPBE": 0.13, "PBEsol": 0.12}, "initial-state_part_in_r²SCAN_eV": 0.28, "final-state_part_in_r²SCAN_eV": -0.1}], "in_r²SCAN": {"bader_charge_without_and_with_the_hole_e": [0.47, 0.02], "correction_for_the_hole's_images_already_included_eV": 0.0}}, {"line": "Mo 3d5/2", "atom": "Mo5", "which_is": "surface Mo bonded to O and 10 Mo, and to S of the species", "atoms_like_it_with_itself": 1, "bond_lengths_ang": {"O": [2.08], "Mo": "2.67 to 3.18", "species S": [2.4]}, "height_over_the_clean_face's_outermost_heavy_atom_ang": -1.1, "binding_energy_eV": {"r²SCAN": 228.11, "RPBE": 228.07, "PBEsol": 228.05}, "shifts": [{"from": "the substrate's own line", "eV": {"r²SCAN": 0.22, "RPBE": 0.17, "PBEsol": 0.16}, "initial-state_part_in_r²SCAN_eV": 0.31, "final-state_part_in_r²SCAN_eV": -0.09}], "in_r²SCAN": {"bader_charge_without_and_with_the_hole_e": [0.54, 0.08], "correction_for_the_hole's_images_already_included_eV": 0.0}}, {"line": "Mo 3d5/2", "atom": "Mo6", "which_is": "surface Mo bonded to 2 O and 10 Mo, and to S of the species", "atoms_like_it_with_itself": 1, "bond_lengths_ang": {"O": [2.06, 2.08], "Mo": "2.68 to 3.19", "species S": [2.46]}, "height_over_the_clean_face's_outermost_heavy_atom_ang": -1.1, "binding_energy_eV": {"r²SCAN": 228.32, "RPBE": 228.28, "PBEsol": 228.27}, "shifts": [{"from": "the substrate's own line", "eV": {"r²SCAN": 0.43, "RPBE": 0.38, "PBEsol": 0.38}, "initial-state_part_in_r²SCAN_eV": 0.51, "final-state_part_in_r²SCAN_eV": -0.08}], "in_r²SCAN": {"bader_charge_without_and_with_the_hole_e": [0.75, 0.28], "correction_for_the_hole's_images_already_included_eV": 0.0}}], "agreement_of_the_functionals": {"shifts_whose_sign_they_agree_on": 6, "shifts_whose_sign_they_disagree_on": 0, "their_mean_span": "0.11 eV, or 13% of the shifts' mean size"}, "clean_face's_top_atoms'_binding_energies_in_r²SCAN_eV": ["Mo bonded to 2 O and 10 Mo, 1.1 Å deep: 228.29", "Mo bonded to O and 10 Mo, 1.2 Å deep: 228.05", "Mo bonded to 14 Mo, 3.4 Å deep: 228.01"], "structure": {"about": "In Å, with z along the outward normal. The atoms with lines are numbered, and the rest of the species and the slab's nearest atoms follow.", "cell_ang": [[10.891, 0.0, 0.0], [-3.63, 10.268, 0.0], [0.0, 0.0, 21.0]], "atoms": ["S1 0.00 0.00 0.00", "C2 0.76 -0.53 1.58", "Mo3 0.28 1.73 -1.80", "Mo4 3.01 -5.95 -1.92", "Mo5 1.27 -0.86 -1.84", "Mo6 -1.41 -0.92 -1.80", "H 1.82 -0.30 1.52", "H 0.27 0.03 2.38", "H 0.59 -1.60 1.68", "H -0.89 2.72 -0.77", "O 4.46 -5.13 -0.74", "O -2.91 0.02 -0.74", "O 2.79 0.00 -0.70", "O -1.94 -2.62 -0.71", "O 1.85 2.61 -0.70", "Mo 0.42 -6.05 -1.87", "Mo -2.37 1.64 -1.89", "Mo 2.13 -3.39 -1.90", "Mo 4.04 -4.75 -4.08", "Mo 2.22 -7.31 -4.11", "Mo 2.22 0.40 -4.05", "Mo -0.49 -3.49 -1.85", "Mo -0.50 0.38 -4.08", "Mo 0.39 -2.18 -4.10", "Mo 1.32 2.95 -4.07", "Mo -2.32 -2.20 -4.09", "Mo 4.09 -0.95 -1.88", "Mo -4.23 -0.83 -1.95", "Mo 3.15 1.63 -1.88", "Mo 5.88 -6.08 -1.87", "Mo 1.30 -4.74 -4.12", "O 3.55 -2.57 -0.74", "Mo 4.97 -3.52 -1.87"]}, "run_times": ["the ground state of a slab in VASP, in PBEsol and then RPBE and then r²SCAN (78 atoms): 1,554 s on 16 vCPUs (AMD EPYC).", "a core hole of a slab in VASP, in PBEsol and then RPBE and then r²SCAN, 6 runs (78 atoms): 2,296 to 4,005 s each on 16 vCPUs (AMD EPYC, Intel Xeon)."]}